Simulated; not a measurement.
{"formula": "CrFeB2", "space_group": "Pmc2_1", "property": "Bader charges", "method": {"name": "r²SCAN, with Bader's analysis of the density", "program": "our DFT code", "known_error": "In our tests on over 100 crystals, our DFT code's and VASP's mean charges of an element differed by 0.01 e in the median, and by about 0.3 e at most, in perchlorates, where our DFT code's match a calculation with all the electrons."}, "notes": ["Sites are numbered by element in the order of the structure's list, and are given only where an element's atoms differ by 0.05 e or more.", "A Bader charge is not an oxidation state: in a salt it's usually smaller, and in an alloy it also counts how the atoms share the space.", "Our own script averages the atoms' charges, and gives any maximum of the density on a bond between two like atoms of a non-metal or metalloid to those atoms.", "Electrons between the atoms, as in an electride, count as an atom's unless the density has a maximum there.", "The remaining notes are on the crystal's structure and ground state.", "The crystal lies 13 meV per atom above another structure of this formula, one from Alexandria in space group Amm2.", "r²SCAN puts the magnetic metals Cr, Fe and Co too low in energy beside many of their compounds, so one that has been made can seem unstable, most of all where that element is among its competing phases.", "r²SCAN can give a metal moments that are too large, or that the real one lacks, and can choose the wrong order."], "values": {"mean_charges_e": {"Cr": 0.94, "Fe": 0.47, "B": -0.7}, "charges_of_unlike_sites_e": {"B1": -0.66, "B2": -0.75}, "mean_basin_volumes_Å3": {"Cr": 8.5, "Fe": 9.2, "B": 7.8}}, "structure": {"cell": {"a": 2.952, "b": 4.126, "c": 5.481}, "sites": [["Cr", "2a", 0, 0.1251, 0], ["Fe", "2b", 0.5, 0.3714, 0.3499], ["B", "2a", 0, 0.3652, 0.6418], ["B", "2b", 0.5, 0.1382, 0.7091]], "relaxed_in": "r²SCAN", "starting_structure": "a calculated one from the Materials Project"}, "ground_state": {"method": "r²SCAN", "program": "our DFT code", "energy_above_hull_meV_per_atom": 13, "magnetic_order": "ferromagnetic"}, "run_times": {"this_property": ["Our DFT code, r²SCAN single point with Bader charges (8 atoms, 1,274 k-points, spin-polarised): 52 s on 16 vCPUs (Intel Xeon)."]}}